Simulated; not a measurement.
{"formula": "La2Ti2O7", "space_group": "P2_1", "property": "the electronic and static permittivities, Born charges and optical vibrations at Γ", "method": {"name": "the dielectric response, starting from the crystal as relaxed in HSE06", "program": "our DFT code", "run_in": "HSE06", "by_quantity": ["birefringence: HSE06, of the electrons alone, at long wavelengths; in size", "refractive index: HSE06, of the electrons alone, at long wavelengths"], "in_general": "Perturbation theory gives the electronic permittivity and, except in most magnets, the Born charges. Where it can't take the ground state's functional, another stands in. Harmonic vibrations give the ions' part. Against measurements, r²SCAN's electronic permittivity was typically 5% off (HSE06's 2%), at worst 31% high or 66% low, and the top frequency 3%. Across 120 crystals, r²SCAN's static permittivity was typically 4% off below 20, and 21% above. Our DFT code gives the electrons' response and force constants. A repeat uses VASP. Our own scripts take slopes where runs give only forces or Berry phases, impose symmetry and sum rules, find the modes, and apply Gonze and Lee's formulas.", "caveats": ["Our DFT code calculated the response to a field and the vibrations at Γ by perturbation theory in HSE06, for the relaxed crystal. The force constants come from a coarser k-mesh than usual, and are corrected by the change that r²SCAN shows between the two. The field's k-mesh was a little too coarse. So the response is corrected by two thirds of the change that r²SCAN shows from that mesh to a converged one, since HSE06's electronic permittivity changed by about that share in our tests.", "Those differ slightly, which adds to the error of any difference between the runs, and can by itself fail a check."]}, "values": {"electronic_permittivity": 4.71, "static_permittivity": 54.9, "refractive_index": 2.17, "birefringence": 0.088, "lowest_optical_vibration_at_Γ_in_cm⁻¹": 44, "highest_vibration_at_Γ_without_the_longitudinal_shift_in_cm⁻¹": 816, "highest_vibration_at_Γ_with_the_longitudinal_shift_in_cm⁻¹": 847}, "structure": {"cell": {"a": 7.737, "b": 5.552, "c": 13.111, "beta": 98.5}, "sites": [["La", "2a", 0.1474, 0, 0.0788], ["La", "2a", 0.2271, 0.5954, 0.4041], ["La", "2a", 0.2793, 0.1014, 0.6149], ["La", "2a", 0.3504, 0.5492, 0.8863], ["Ti", "2a", 0.0318, 0.5891, 0.6192], ["Ti", "2a", 0.0761, 0.0572, 0.8214], ["Ti", "2a", 0.4166, 0.5516, 0.1749], ["Ti", "2a", 0.4728, 0.0905, 0.3791], ["O", "2a", 0.0351, 0.3383, 0.5177], ["O", "2a", 0.0284, 0.9003, 0.6855], ["O", "2a", 0.0846, 0.7972, 0.906], ["O", "2a", 0.1043, 0.3908, 0.7248], ["O", "2a", 0.1232, 0.2759, 0.9286], ["O", "2a", 0.1739, 0.6391, 0.1951], ["O", "2a", 0.2234, 0.0535, 0.3929], ["O", "2a", 0.2731, 0.669, 0.5927], ["O", "2a", 0.3272, 0.0222, 0.8071], ["O", "2a", 0.3822, 0.2788, 0.1069], ["O", "2a", 0.4052, 0.7639, 0.0621], ["O", "2a", 0.4373, 0.4053, 0.3164], ["O", "2a", 0.4745, 0.3375, 0.5199], ["O", "2a", 0.4924, 0.8971, 0.2722]], "relaxed_in": "HSE06", "starting_structure": "a measured one from the Crystallography Open Database"}, "notes_on_the_results": {"notes": ["Our DFT code calculated the response to a field and the vibrations at Γ by perturbation theory in HSE06, for the relaxed crystal. The force constants come from a coarser k-mesh than usual, and are corrected by the change that r²SCAN shows between the two. The field's k-mesh was a little too coarse. So the response is corrected by two thirds of the change that r²SCAN shows from that mesh to a converged one, since HSE06's electronic permittivity changed by about that share in our tests. Uncorrected, its mean is 4.68.", "Electronic permittivity ε∞, with the ions held: 4.82 along b, and from 4.46 to 4.84 in the plane of a and c, with a mean of 4.71. Well below the gap and above the vibrations, the mean gives a refractive index of 2.170, and the birefringence is 0.088.", "Born charges in e, as means over directions, with their range over an element's sites: La +4.05 to +4.43, Ti +5.32 to +5.52, O −2.97 to −2.53.", "Static permittivity, with the ions free and the cell held: 50.8 along b, and from 34.8 to 79.0 in the plane of a and c, with a mean of 54.9. Of the 50.2 that the ions add to the mean, 7.50 comes from the vibration at 191 cm⁻¹ (kinetic energy 49% Ti and 42% O), 5.91 from that at 44 cm⁻¹ (78% La and 14% O) and 5.21 from that at 117 cm⁻¹ (48% Ti and 44% La). The polar vibrations' mean frequency, weighted by what each adds and taken over inverse squares, is 86 cm⁻¹.", "Optical vibrations at Γ, without the longitudinal shift, run from 44 to 816 cm⁻¹, and number 129. The lowest one's kinetic energy is 78% La and 14% O, and the highest one's 87% O and 13% Ti. With the field that a long polar wave brings, the highest frequency in any direction is 847 cm⁻¹, and that vibration's kinetic energy is 79% O and 20% Ti."]}, "run_times": {"this_calculation": ["Our DFT code, HSE06 DFPT Γ-point phonons with their ground state (44 atoms, 9 k-points): 55 min on 32 vCPUs (Intel Xeon).", "Our DFT code, r²SCAN DFPT Γ-point phonons with their ground state, 2 runs (44 atoms): 2.7 min (9 k-points) and 3.9 min (18 k-points) on 16 vCPUs (AMD EPYC).", "Our DFT code, HSE06 single point (44 atoms, 6 k-points): 36 s on 16 vCPUs (AMD EPYC).", "Our DFT code, HSE06 DFPT permittivity and Born charges with their ground state (44 atoms, 6 k-points): 19 min on 16 vCPUs (AMD EPYC).", "Our DFT code, r²SCAN DFPT permittivity and Born charges with their ground state (44 atoms, 6 k-points): 2.4 min on 16 vCPUs (AMD EPYC).", "Our DFT code, r²SCAN DFPT permittivity and Born charges with their ground state (44 atoms, 18 k-points, further k-points of its own for the field's response): 1.8 min on 16 vCPUs (Intel Xeon).", "Together these used 38 vCPU-hours."]}}